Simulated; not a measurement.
{"formula": "Pd", "space_group": "Fm-3m", "property": "relaxed structure and ground state", "method": {"name": "rev-vdW-DF2", "program": "VASP 6.6.1", "in_general": "The crystal is relaxed with density functional theory in VASP, a plane-wave PAW code, using rev-vdW-DF2, a nonlocal van der Waals functional, with spin. DFT starts from a learned potential's guess (PET-MAD or PET-OMat) where that lies near the starting structure, and from the starting structure too where the guess goes far. A few collinear magnetic orders are tried wherever a moment survives, and the relaxation keeps the starting symmetry unless such an order lowers it. All this is at 0 K, for perfectly ordered crystals, without zero-point energy, spin–orbit coupling or a Hubbard U. VASP gives the energies, forces and stresses, and our own optimiser moves the atoms and the cell, with the stress corrected for the finite cutoff."}, "caution": "Some of these results are doubtful; see the notes after them.", "structure": {"cell": {"a": 3.914}, "sites": [["Pd", "4a", 0, 0, 0]], "relaxed_in": "rev-vdW-DF2", "starting_structure": "a measured one from the Crystallography Open Database", "before_relaxation": {"space_group": "Fm-3m", "cell": {"a": 3.893}, "sites": [["Pd", "4a", 0, 0, 0]]}}, "values": {"volume_Å3_per_atom": 14.99, "density_g_per_cm3": 11.79, "formation_energy_eV_per_atom": 0.0, "band_gap_eV": 0.0, "magnetic_order": "ferromagnetic", "net_spin_moment_μB_per_formula_unit": 0.14, "largest_atomic_spin_moment_μB": 0.14}, "measured": ["Measured at an unlisted temperature: a = 3.890 Å (Wyckoff, Crystal Structures, volume 1, 1963; COD 9008478). The relaxed volume is 1.9% larger.", "The calculation began from the structure of COD 9009820 (Ellner, Journal of the Less Common Metals, 1981, doi:10.1016/0022-5088(81)90140-5)."], "notes_on_the_results": {"notes": ["Relaxed Pd: space group Fm-3m, 1 atom in the primitive cell, 14.99 Å³ per atom, 11.79 g/cm³", "Neighbours: Pd has 12 Pd at 2.77 Å [cuboctahedron].", "Formation energy: 0.000 eV per atom, from fcc Pd (space group Fm-3m, ferromagnetic in rev-vdW-DF2, unlike the real metal).", "Magnetism: undecided, since the lowest states are too close to rank with confidence. The results here are for one of them, which is ferromagnetic, with a net moment of 0.14 μB per formula unit (μ₀M = 0.110 T). The moments within atomic spheres, whose radii are about 0.4 of each atom's shortest bond and so grow with it, are Pd 0.14 μB. DFT often gives a metal weak moments that the real one lacks, so these may not be real.", "This is the lowest state found from four collinear starts. On the structure relaxed from parallel spins, rougher runs with fewer k-points give the states these energies in meV per Pd: parallel (0.4 μB on Pd), −4.7; no moments, 0. With each relaxed and with the full k-points, the best other state lies 0.3 meV per Pd higher.", "Band gap (rev-vdW-DF2): none, so it is a metal. The density of states at the Fermi level, averaged over about 0.1 eV, is 2.42 per eV per atom. Its spin polarisation is 16%, in favour of the minority spin."]}, "run_times": {"this_calculation": ["VASP, rev-vdW-DF2 single point, 5 runs (light settings): from 6 s (1 atom, 14×14×14 k-mesh) to 21 s (1 atom, 14×14×14 k-mesh, spin-polarised) on 16 vCPUs, summing to 70 s.", "The learned potential PET-OMat, finite-difference Hessian to precondition DFT's relaxation, 5 runs (1 atom): 5 to 10 s each on 4 vCPUs (AMD EPYC), summing to 36 s.", "VASP, rev-vdW-DF2 relaxation, 5 runs (1 atom, 3 steps): from 33 s (19×19×19 k-mesh) to 1.9 min (15×15×15 k-mesh, spin-polarised) on 16 vCPUs, summing to 6.1 min.", "VASP, rev-vdW-DF2 single point with band energies (1 atom, 19×19×19 k-mesh, bands at 232 k-points, spin-polarised): 34 s on 16 vCPUs (AMD EPYC).", "Together these used 2.1 vCPU-hours."]}}